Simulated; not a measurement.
{"series": "Loss of NHMe2 from MF3(NHMe2) as a neutral molecule, in the gas", "what_changes": "the central atom, M", "about": "These values are gathered from the members' own records, and the series may have further members that aren't given here. A pair of members is compared in the methods that have both. The methods disagree on it if two put it in opposite orders, each by more than any stated margin, and it's otherwise too close to tell if one is within that margin. Signs are counted likewise. A percentage is null where the mean size is within the margin. Agreement between methods doesn't show that they're right.", "quantities": [{"quantity": "the reaction's enthalpy at 298 K, in kJ/mol", "methods_and_checks": ["Single points, in Gaussian bases, on PBE0-D3(BJ) structures, with shared vibrational and spin–orbit terms. CCSD(T) is in a triple-zeta basis, with MP2's correction to quadruple zeta. A member may never have been made. The check that follows covers only the members that are marked as within it. On 25 measured binding enthalpies of neutral ligands (mostly CO on transition metals, and amines and ethers on group 13), ωB97M-V is off by a mean of 13 kJ/mol (12%), and misses the marks that were set beforehand."], "members": [{"member": "BF3(NHMe2)", "note": "It's within the check.", "ωB97M-V": 118.4, "PBE0-D3(BJ)": 116.5, "r²SCAN-D4": 119.9, "ωB97M(2)": 119.7, "CCSD(T)": 119.3}, {"member": "AlF3(NHMe2)", "note": "It's within the check.", "ωB97M-V": 187.5, "PBE0-D3(BJ)": 186.8, "r²SCAN-D4": 190.8, "ωB97M(2)": 188.0, "CCSD(T)": 187.6}, {"member": "GaF3(NHMe2)", "note": "It's within the check.", "ωB97M-V": 176.0, "PBE0-D3(BJ)": 172.7, "r²SCAN-D4": 179.3, "ωB97M(2)": 178.9, "CCSD(T)": 183.3}, {"member": "InF3(NHMe2)", "note": "It's within the check.", "ωB97M-V": 158.8, "PBE0-D3(BJ)": 154.7, "r²SCAN-D4": 158.8, "ωB97M(2)": 162.1, "CCSD(T)": 164.4}], "agreement": {"margin": 4.0, "all methods": {"on_each_member's_sign": {"agree": 4, "disagree": 0}, "on_each_pair's_order": {"agree": 6, "disagree": 0}}, "PBE0-D3(BJ) against ωB97M-V": {"on_each_member's_sign": {"agree": 4, "disagree": 0}, "on_each_pair's_order": {"agree": 6, "disagree": 0}, "mean_difference": -2.5, "mean_absolute_difference_as_percent_of_the_mean_size": 1.6, "mean_absolute_difference_in_changes_between_members_as_percent_of_their_mean_size": 5.2}, "r²SCAN-D4 against ωB97M-V": {"on_each_member's_sign": {"agree": 4, "disagree": 0}, "on_each_pair's_order": {"agree": 6, "disagree": 0}, "mean_difference": 2.03, "mean_absolute_difference_as_percent_of_the_mean_size": 1.3, "mean_absolute_difference_in_changes_between_members_as_percent_of_their_mean_size": 5.2}, "ωB97M(2) against ωB97M-V": {"on_each_member's_sign": {"agree": 4, "disagree": 0}, "on_each_pair's_order": {"agree": 6, "disagree": 0}, "mean_difference": 2.0, "mean_absolute_difference_as_percent_of_the_mean_size": 1.2, "mean_absolute_difference_in_changes_between_members_as_percent_of_their_mean_size": 4.5}, "CCSD(T) against ωB97M-V": {"on_each_member's_sign": {"agree": 4, "disagree": 0}, "on_each_pair's_order": {"agree": 6, "disagree": 0}, "mean_difference": 3.47, "mean_absolute_difference_as_percent_of_the_mean_size": 2.2, "mean_absolute_difference_in_changes_between_members_as_percent_of_their_mean_size": 11.7}}}, {"quantity": "the length of the bond that breaks, in Å", "methods_and_checks": ["Relaxed in PBE0-D3(BJ), in the DFT code. On 33 measured gas-phase bond lengths, PBE0-D3(BJ) is off by a mean of 0.009 Å (0.5%), and passes the marks that were set beforehand."], "members": [{"member": "BF3(NHMe2)", "PBE0-D3(BJ)": 1.656}, {"member": "AlF3(NHMe2)", "PBE0-D3(BJ)": 1.98}, {"member": "GaF3(NHMe2)", "PBE0-D3(BJ)": 2.028}, {"member": "InF3(NHMe2)", "PBE0-D3(BJ)": 2.251}]}]}